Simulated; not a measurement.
{"formula": "Li5NIBr", "space_group": "Imm2", "property": "spin–orbit splittings at the band edges", "method": {"name": "r²SCAN with spin–orbit coupling", "program": "dft", "known_error": "In our tests on 11 semiconductors with no atom heavier than tellurium, r²SCAN's split-off energies were typically 5% under the measured ones (in Carrier and Wei, arXiv:cond-mat/0403409), while its gaps are usually too narrow, and its spin splittings have had only one test against measurement (Sakano et al., arXiv:1205.3005)."}, "notes": ["The bands, and so the gap, were made self-consistent with spin–orbit coupling, with no atom moved.", "Coordinates of k are in the reciprocal axes of the conventional cell.", "The remaining notes are on the crystal's structure and ground state.", "The gap in r²SCAN is typically 20 to 30% too narrow, by our tests."], "structure": {"cell": {"a": 3.992, "b": 6.274, "c": 11.999}, "sites": [["Li", "2a", 0, 0, 0], ["Li", "4d", 0, 0.2836, 0.3874], ["Li", "4d", 0, 0.2986, 0.6194], ["N", "2b", 0, 0.5, 0.5007], ["I", "2b", 0, 0.5, 0.1697], ["Br", "2b", 0, 0.5, 0.8265]], "relaxed_in": "r²SCAN", "starting_structure": "a calculated one from the Open Quantum Materials Database"}, "values": {"r²SCAN_gap_without_the_coupling_eV": 2.81, "r²SCAN_gap_with_the_coupling_eV": 2.81, "valence_top_at": "near k = (0.47, 0.03, 0)", "conduction_bottom_at": "Γ", "valence_spin_splitting_meV": 3, "conduction_spin_splitting_meV": 0, "conduction_spin_splitting_coefficient_α_eV_Å": "under 0.05"}, "ground_state": {"method": "r²SCAN", "program": "dft", "energy_above_hull_meV_per_atom": 8, "magnetic_order": "none"}, "notes_on_the_results": {"notes": ["Without the coupling, neither edge is a threefold level that lies clear of the other bands, so no split-off energy is given.", "Spins at the valence edge: the band's two branches lie 3.1 meV apart. The edge is a valley away from the k-points at which time reversal makes them meet, so it has no linear coefficient.", "Spins at the conduction edge: the band's two branches lie within 1 meV of each other. Near Γ they have no splitting that is linear in k, or one with a coefficient under 0.05 eV Å."]}, "run_times": {"this_property": ["r²SCAN+SOC single point with band energies (8 atoms, 72 k-points, with a search for the band edges over many further k-points): 15 s on 16 vCPUs (Intel Xeon)."]}}